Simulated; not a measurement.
{"material": "Pm-3m TmIn₃(100) on P4₂/mnm V₈N(100)", "family": "joints between two conductors", "design": {"substrate": "V8N", "film": "TmIn3", "fit": 1}, "method": "One abrupt interface between two stoichiometric slabs in vacuum, at 0 K, with the film strained to the substrate. Indices are on the axes of each space group's standard setting. Each crystal was relaxed beforehand in r²SCAN+rVV10 in VASP. The learned potential PET-MAD ranked its faces and endings, and with D3 chose the arrangement, and but for magnetic metals and some other magnets set the film's thinning and inner displacements and each slab's far face, which DFT holds as they are. r²SCAN+rVV10 in our DFT code (PAW, 480 eV, dipole correction) relaxed up to 6 Å on each side of the interface, and the same atoms of each slab alone, for up to three pairs of endings. The values are those of the pair with the highest work of separation less the cost of its two cuts, which is the potential's less what the bare slabs gain in DFT.", "check_against_measurements": {"summary": "The works were compared with published values for 30 pairs. The 6 pairs of solid elements, whose values rest on estimated surface energies, were 0.27 J/m² off (root mean square), but the 24 of a metal on a carbide, nitride or boride, mostly measured as liquid drops and then raised by 28% (the median by which the solid metals' calculated surface energies exceed their liquids' measured surface tensions), were 1.3 J/m² too high on average, and their differences hardly beat predicting none (1.15 against 1.26 J/m²). The work functions of 41 faces, nearly all of elements, were 0.31 eV off, and 0.11 eV too low on average. Works between other compounds, and the distance, are unchecked. About a fifth of the library was added after this comparison: most of its magnets, ordered alloys and semimetals, every crystal of over 24 atoms, and those with Pr, Nd or a noble gas.", "properties": {"work of separation": {"bar": "missed, with an error in a change of 1.18 J/m², against a bar of 0.45 and 1.44 for predicting no change", "least_change_taken_as_resolved": "1.45 J/m²"}, "contact potential": {"bar": "missed, with an error in a change of 0.41 eV, against a bar of 0.30 and 0.82 for predicting no change", "least_change_taken_as_resolved": "0.45 eV"}}}, "known_limit": "Where our DFT code holds a lanthanide's 4f shell in the core, it uses pslibrary's PAW files with an added f projector. That projector was set by agreement with VASP, so a repeat in VASP isn't wholly independent.", "warnings": ["The 4f electrons of Tm are held in the core, as for a trivalent atom, by pslibrary's PAW files with an added f projector that was set by agreement with VASP.", "Nothing tests how far the two crystals would react in time, or whether this interface could be grown. Other faces, endings or oxygen contents can give very different values."], "substrate": {"formula": "V8N", "space_group": "P4_2/mnm", "lattice_lengths_A": [8.673, 8.673, 2.954], "face": "(100)", "cells_in_the_ending": 1, "outer_planes_before_relaxing": "V₂, V₂ at 0.4 Å, N at 1.4 Å, V₃ at 2.4 Å", "on_the_relaxed_bare_face": "each element's outermost atom lies at a depth of 0.0 Å for V and 1.3 Å for N", "bare_work_function_eV": 4.86}, "film": {"formula": "TmIn3", "space_group": "Pm-3m", "lattice_lengths_A": [4.554, 4.554, 4.554], "face": "(100)", "cells_in_the_ending": 1, "outer_planes_before_relaxing": "In₂, TmIn at 2.3 Å", "on_the_relaxed_bare_face": "each element's outermost atom lies at a depth of 0.0 Å for In and 2.5 Å for Tm", "note": "The lattice lengths are the unstrained crystal's, and the bare levels the strained film's.", "bare_work_function_eV": 4.24}, "fit": "4 cells of TmIn₃(100) on 3 of V₈N(100), with [001] along [010], in 76.9 Å² and 129 atoms; the film is strained by −2.7% and −4.8% in the plane and +3.9% along its normal", "values": {"work_of_separation_J_per_m2": 3.14, "shortest_distance_across_A": 2.63, "contact_potential_eV": -0.62}, "standard_errors": {"work_of_separation_J_per_m2": 0.04, "contact_potential_eV": 0.35}, "definitions": {"work_of_separation_J_per_m2": "The energy to part the interface into two relaxed slabs, with the film still strained.", "shortest_distance_across_A": "The shortest distance between an atom of the substrate and one of the film.", "contact_potential_eV": "The film's work function less the substrate's, on the bare faces that join.", "standard_errors": "Rough allowances for tied endings, a field in a slab, charge in r²SCAN's bands or a semimetal's gap on the k-mesh. They aren't statistical, and leave out the method's own error."}, "search": ["the learned potential PET-MAD, with D3's dispersion, relaxed 48 placings of 6 pairs of endings, and has a work of separation of 3.20 J/m² for this one", "V₈N ends, before relaxing and in one cell of its face, in V₂, V₂ at 0.4 Å, N at 1.4 Å, V₃ at 2.4 Å", "TmIn₃ ends, before relaxing and in one cell of its face, in In₂, TmIn at 2.3 Å", "the potential has no spin, and was given Y in place of Tm"], "other_endings": ["in the same DFT with TmIn₃ ending in TmIn, In₂ at 2.3 Å, which ranks 0.07 J/m² behind: contact potential −1.32 eV and work of separation 3.05 J/m², with a bare work function of 3.53 eV for TmIn₃ and In–V nearest across (its joined cell's furthest atom, of V, moved 0.41 Å)", "in the same DFT with V₈N ending in V₂, V₂ at 2.0 Å, V₂ at 2.2 Å (the cut goes through a plane of V₄, and leaves it partly filled, with V₂), which ranks 0.47 J/m² behind: contact potential +0.28 eV and work of separation 2.91 J/m², with a bare work function of 3.96 eV for V₈N and In–V nearest across (its joined cell's furthest atom, of V, moved 1.10 Å)", "another pair of endings ties with the first, in this ranking or in the potential's alone, so its values could have come first"], "bonding": "shortest distance across 2.63 Å (In–V, the film's atom first); contacts within 1.17 times their covalent radii and 0.7 Å of both atoms' shortest: In–V 39.0 per nm² at 2.63–3.37 Å", "structure": {"cell_A": [[0.0, 8.673, 0.0], [-8.861, 0.0, 0.0], [0.0, 0.0, 40.32]], "symbols": "V V V V N V V V V V V V V N V V V V V V V V N V V V V V V V V N V V V V V V V V N V V V V V V V V N V V V V V V V V N V V V V V V V V N V V V V V V V V N V V V V Tm In In In Tm In In In Tm In In In Tm In In In Tm In In In Tm In In In Tm In In In Tm In In In Tm In In In Tm In In In Tm In In In Tm In In In", "substrate_atoms": 81, "positions_from_the_learned_potential_A": [[-5.91, 7.17, 7.38], [-4.43, 5.37, 7.8], [-5.91, 3.3, 7.87], [-4.43, 1.16, 8.02], [-5.91, 8.62, 8.62], [-4.43, 7.68, 9.71], [-5.91, 5.48, 9.8], [-4.43, 3.35, 9.89], [-5.91, 1.3, 10.09], [-4.43, 5.71, 11.75], [-5.91, 7.68, 11.97], [-4.43, 1.1, 12.09], [-5.91, 3.36, 12.11], [-4.43, 4.34, 13.09], [-5.91, 5.32, 14.04], [-4.43, 7.58, 14.06], [-5.93, 0.99, 14.18], [-4.43, 2.96, 14.4], [-5.95, 7.33, 16.0], [-4.43, 5.33, 16.19], [-5.99, 3.2, 16.32], [-4.43, 0.96, 16.35], [-5.93, 8.67, 17.41], [-4.43, 7.55, 18.06], [-5.81, 5.39, 18.27], [-4.44, 3.26, 18.05], [-5.74, 1.36, 18.72], [-2.96, 7.17, 7.38], [-1.48, 5.37, 7.8], [-2.96, 3.3, 7.87], [-1.48, 1.16, 8.02], [-2.96, 8.62, 8.62], [-1.48, 7.68, 9.71], [-2.95, 5.48, 9.8], [-1.48, 3.35, 9.89], [-2.96, 1.3, 10.09], [-1.48, 5.71, 11.75], [-2.95, 7.68, 11.97], [-1.48, 1.1, 12.09], [-2.95, 3.36, 12.11], [-1.48, 4.34, 13.09], [-2.95, 5.32, 14.05], [-1.45, 7.58, 14.1], [-2.93, 1.0, 14.18], [-1.45, 2.99, 14.45], [-2.91, 7.33, 16.01], [-1.44, 5.34, 16.36], [-2.88, 3.2, 16.32], [-1.46, 0.99, 16.48], [-2.94, 0.01, 17.42], [-1.48, 7.63, 18.33], [-3.04, 5.39, 18.29], [-1.56, 3.35, 18.58], [-3.14, 1.37, 18.73], [-0.01, 7.17, 7.38], [-7.39, 5.37, 7.8], [-0.0, 3.3, 7.87], [-7.39, 1.16, 8.02], [-0.0, 8.62, 8.62], [-7.39, 7.68, 9.71], [-8.86, 5.48, 9.8], [-7.39, 3.35, 9.89], [-0.0, 1.3, 10.09], [-7.38, 5.71, 11.75], [-8.86, 7.68, 11.97], [-7.38, 1.1, 12.09], [0.0, 3.36, 12.11], [-7.38, 4.34, 13.09], [-0.0, 5.32, 14.1], [-7.42, 7.57, 14.1], [-8.86, 1.0, 14.23], [-7.41, 2.99, 14.45], [-0.0, 7.37, 16.16], [-7.41, 5.35, 16.35], [-0.0, 3.25, 16.53], [-7.41, 0.99, 16.48], [-0.0, 0.09, 17.58], [-7.38, 7.62, 18.32], [-8.86, 5.46, 18.61], [-7.3, 3.35, 18.57], [-8.85, 1.45, 18.96], [-4.42, 1.53, 32.81], [-2.2, 3.7, 32.94], [-4.42, 3.7, 30.48], [-2.2, 1.53, 30.48], [-4.42, 1.53, 28.07], [-2.2, 3.7, 28.07], [-4.42, 3.7, 25.65], [-2.23, 1.53, 25.69], [-4.41, 1.55, 23.23], [-2.19, 3.72, 23.29], [-4.39, 3.73, 20.68], [-2.0, 1.52, 21.08], [-4.42, 5.87, 32.81], [-2.2, 8.04, 32.94], [-4.42, 8.04, 30.48], [-2.2, 5.87, 30.48], [-4.42, 5.87, 28.07], [-2.2, 8.04, 28.07], [-4.42, 8.03, 25.63], [-2.23, 5.87, 25.68], [-4.42, 5.85, 23.19], [-2.21, 8.01, 23.24], [-4.44, 8.13, 20.71], [-2.12, 5.9, 20.79], [-8.85, 1.53, 32.81], [-6.64, 3.7, 32.94], [-8.85, 3.7, 30.48], [-6.64, 1.53, 30.48], [-8.85, 1.53, 28.07], [-6.63, 3.7, 28.07], [-8.85, 3.71, 25.72], [-6.61, 1.52, 25.69], [-8.85, 1.51, 23.46], [-6.64, 3.73, 23.3], [-0.01, 3.73, 20.97], [-6.83, 1.58, 21.09], [-8.85, 5.87, 32.81], [-6.64, 8.04, 32.94], [-8.85, 8.04, 30.48], [-6.64, 5.87, 30.48], [-8.85, 5.87, 28.07], [-6.63, 8.04, 28.07], [-8.85, 8.02, 25.72], [-6.61, 5.88, 25.68], [-8.85, 5.88, 23.38], [-6.62, 8.01, 23.21], [-8.83, 7.93, 20.84], [-6.72, 5.85, 20.78]], "relaxed_positions_A": [[-5.91, 7.17, 7.38], [-4.43, 5.37, 7.8], [-5.91, 3.3, 7.87], [-4.43, 1.16, 8.02], [-5.91, 8.62, 8.62], [-4.43, 7.68, 9.71], [-5.91, 5.48, 9.8], [-4.43, 3.35, 9.89], [-5.91, 1.3, 10.09], [-4.43, 5.71, 11.75], [-5.91, 7.68, 11.97], [-4.43, 1.1, 12.09], [-5.91, 3.36, 12.11], [-4.43, 4.34, 13.09], [-5.91, 5.32, 14.04], [-4.43, 7.59, 14.06], [-5.92, 1.0, 14.17], [-4.43, 2.97, 14.42], [-5.96, 7.33, 16.01], [-4.43, 5.34, 16.2], [-5.98, 3.24, 16.33], [-4.43, 0.98, 16.34], [-5.92, 8.69, 17.41], [-4.43, 7.57, 18.04], [-5.76, 5.4, 18.37], [-4.43, 3.27, 18.03], [-5.73, 1.37, 18.73], [-2.96, 7.17, 7.38], [-1.48, 5.37, 7.8], [-2.96, 3.3, 7.87], [-1.48, 1.16, 8.02], [-2.96, 8.62, 8.62], [-1.48, 7.68, 9.71], [-2.95, 5.48, 9.8], [-1.48, 3.35, 9.89], [-2.96, 1.3, 10.09], [-1.48, 5.71, 11.75], [-2.95, 7.68, 11.97], [-1.48, 1.1, 12.09], [-2.95, 3.36, 12.11], [-1.48, 4.34, 13.09], [-2.95, 5.32, 14.04], [-1.45, 7.59, 14.09], [-2.93, 1.0, 14.17], [-1.45, 3.01, 14.47], [-2.9, 7.34, 16.01], [-1.46, 5.36, 16.37], [-2.88, 3.24, 16.33], [-1.46, 1.01, 16.49], [-2.94, 0.02, 17.41], [-1.49, 7.66, 18.35], [-3.1, 5.4, 18.37], [-1.54, 3.37, 18.59], [-3.12, 1.37, 18.73], [-0.01, 7.17, 7.38], [-7.39, 5.37, 7.8], [-0.0, 3.3, 7.87], [-7.39, 1.16, 8.02], [-0.0, 8.62, 8.62], [-7.39, 7.68, 9.71], [-8.86, 5.48, 9.8], [-7.39, 3.35, 9.89], [-0.0, 1.3, 10.09], [-7.38, 5.71, 11.75], [-8.86, 7.68, 11.97], [-7.38, 1.1, 12.09], [0.0, 3.36, 12.11], [-7.38, 4.34, 13.09], [0.0, 5.33, 14.1], [-7.41, 7.59, 14.09], [-8.86, 1.01, 14.23], [-7.41, 3.01, 14.48], [0.0, 7.38, 16.15], [-7.4, 5.36, 16.37], [0.0, 3.28, 16.55], [-7.39, 1.01, 16.49], [0.0, 0.08, 17.57], [-7.36, 7.66, 18.34], [-8.86, 5.49, 18.65], [-7.31, 3.37, 18.58], [-8.86, 1.4, 18.97], [-4.43, 1.47, 32.72], [-2.21, 3.64, 32.85], [-4.43, 3.64, 30.39], [-2.21, 1.47, 30.39], [-4.42, 1.47, 27.98], [-2.21, 3.64, 27.98], [-4.42, 3.64, 25.62], [-2.23, 1.47, 25.66], [-4.42, 1.46, 23.24], [-2.22, 3.66, 23.24], [-4.42, 3.62, 20.66], [-1.99, 1.46, 21.1], [-4.43, 5.81, 32.72], [-2.21, 7.98, 32.85], [-4.43, 7.98, 30.39], [-2.21, 5.81, 30.39], [-4.42, 5.81, 27.98], [-2.21, 7.98, 27.98], [-4.42, 7.98, 25.61], [-2.23, 5.81, 25.65], [-4.42, 5.8, 23.22], [-2.21, 7.95, 23.23], [-4.43, 8.01, 20.71], [-2.1, 5.8, 20.85], [-8.86, 1.47, 32.72], [-6.64, 3.64, 32.85], [-8.86, 3.64, 30.39], [-6.64, 1.47, 30.39], [-8.85, 1.47, 27.98], [-6.64, 3.64, 27.98], [-8.85, 3.65, 25.68], [-6.62, 1.47, 25.66], [-8.85, 1.45, 23.46], [-6.63, 3.66, 23.24], [0.0, 3.67, 20.98], [-6.86, 1.46, 21.1], [-8.86, 5.81, 32.72], [-6.64, 7.98, 32.85], [-8.86, 7.98, 30.39], [-6.64, 5.81, 30.39], [-8.85, 5.81, 27.98], [-6.64, 7.98, 27.98], [-8.85, 7.97, 25.68], [-6.62, 5.81, 25.65], [-8.85, 5.81, 23.4], [-6.63, 7.95, 23.23], [-8.85, 7.85, 20.84], [-6.75, 5.8, 20.85]], "largest_force_eV_per_A": 0.06}, "run_times": ["structure search with the learned potential PET-MAD and D3 (129 atoms): 207 s on 16 vCPUs (Intel Xeon).", "r²SCAN+rVV10 relaxation of a slab in our DFT code, 7 runs (48 to 129 atoms): 78 to 571 s each on 16 vCPUs (AMD EPYC, Intel Xeon).", "r²SCAN+rVV10 single point of a slab in our DFT code, 7 runs (48 to 129 atoms): 42 to 508 s each on 16 vCPUs (AMD EPYC)."]}